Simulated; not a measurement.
{"formula": "YAu2Bi", "space_group": "Fm-3m", "property": "orbital make-up of the electronic states", "method": {"name": "r²SCAN, with Löwdin's projections of the states", "program": "our DFT code", "known_error": "In our tests on 61 crystals, our DFT code and VASP agreed within 0.05 eV on a centre and 1 point on a share nine times in ten, but another choice of orbitals often changes a share by 10 to 60% of itself, and typically moves a centre by 0.1 eV, or by 0.3 for an early metal's d and 0.7 for a metal's p."}, "notes": ["Our DFT code projects the states on free atoms' orbitals, made orthogonal by Löwdin's method, and our own script averages over energy, so counts and shares are approximate.", "A shell's centre is the mean energy of the middle 80% of its filled states, over all its element's atoms, and its marks are the means around their 10% and 90% points. Its count includes its share of the bonds, so a formally empty shell has one too.", "Energies are from the Fermi level, and states are counted down to −12 eV, or −17 for Y 4d, Bi 6s and Bi 6p. A shell may have gaps between its marks, so its centre is a mean and needn't be a level. Weight in a distant band can pull a mark far out, and the centre too.", "Densities of states are of both spins, and are converged to about 5%, except beside narrow peaks and in dips. Those at the Fermi level are averaged over about 0.1 eV, so beside a steep edge they take in its tail.", "The rest of the states lies in shells that aren't named, such as most elements' outer s, or in no orbital, as between the atoms. Most metals' empty p shells aren't projected on, so their neighbours' counts and shares take in part of that weight.", "The d shell of Y is wide enough to take in part of the neighbours' states, so its weight in the filled states and at the Fermi level can be too high.", "These states are calculated without spin–orbit coupling, which would split Au 5d and Bi 6p."], "structure": {"cell": {"a": 7.157}, "sites": [["Y", "4a", 0, 0, 0], ["Au", "8c", 0.25, 0.25, 0.25], ["Bi", "4b", 0.5, 0.5, 0.5]], "relaxed_in": "r²SCAN", "starting_structure": "a calculated one from the Alexandria database"}, "values": {"filled_shells": {"Y 4d": {"electrons_per_atom": 2.1, "centre_eV": -3.13, "lower_mark_eV": -7.1, "upper_mark_eV": -0.5}, "Au 5d": {"electrons_per_atom": 9.6, "centre_eV": -4.9, "lower_mark_eV": -5.8, "upper_mark_eV": -3.8}, "Bi 6s": {"electrons_per_atom": 1.8, "centre_eV": -11.27, "lower_mark_eV": -12.2, "upper_mark_eV": -3.9}, "Bi 6p": {"electrons_per_atom": 3.5, "centre_eV": -3.73, "lower_mark_eV": -6.6, "upper_mark_eV": -0.8}}, "states_at_the_fermi_level_per_eV_per_atom": 0.3, "mean_states_per_eV_per_atom_in_ranges_from_the_fermi_level": {"−1.5 to 0 eV": 0.38, "−0.3 to 0 eV": 0.25, "0 to 0.3 eV": 0.27, "0 to 1.5 eV": 0.4}, "shares_at_the_fermi_level_percent": {"Y 4d": 34, "Bi 6p": 32, "Au 5d": 9, "Bi 6s": 3, "the rest": 22}, "states_at_the_fermi_level_per_eV_per_atom_of_its_element": {"Y 4d": 0.41, "Au 5d": 0.052, "Bi 6s": 0.032, "Bi 6p": 0.39}}, "ground_state": {"method": "r²SCAN", "program": "our DFT code", "energy_above_hull_meV_per_atom": 102, "magnetic_order": "none"}, "notes_on_the_results": {"notes": ["Within 1.5 eV of the Fermi level the density of states, per eV and atom and averaged over about 0.1 eV, is highest (0.63) at +0.60 eV. It stays above half of that from +0.28 to +1.18 eV. Within 1.5 eV of the Fermi level it is lowest (0.24) at −0.10 eV.", "The remaining notes are on the crystal's structure and ground state.", "Spin–orbit coupling takes the ground state's density of states at the Fermi level from 0.30 to 0.23 per eV per atom."]}, "run_times": {"this_property": ["Our DFT code, r²SCAN single point with density of states (4 atoms, 9×9×9 k-mesh, 16×16×16 k-mesh for the density of states): 12 s on 4 vCPUs (AMD EPYC)."]}}